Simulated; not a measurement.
{"formula": "Eu2Ta2O7Cl2", "space_group": "C2/m", "property": "orbital make-up of the electronic states", "method": {"name": "r²SCAN, with Löwdin's projections of the states", "program": "our DFT code", "known_error": "In our tests on 61 crystals, our DFT code and VASP agreed within 0.05 eV on a centre and 1 point on a share nine times in ten, but another choice of orbitals often changes a share by 10 to 60% of itself, and typically moves a centre by 0.1 eV, or by 0.3 for an early metal's d and 0.7 for a metal's p."}, "notes": ["Our DFT code projects the states on free atoms' orbitals, made orthogonal by Löwdin's method, and our own script averages over energy, so counts and shares are approximate.", "A shell's centre is the mean energy of the middle 80% of its filled states, over all its element's atoms, and its marks are the means around their 10% and 90% points. Its count includes its share of the bonds, so a formally empty shell has one too.", "What a shell has below the lowest energy that is counted, as in the 2s bands of N, O and F, is left out, so its count can be short.", "Energies are from the valence-band top, and states are counted down to −12 eV. A shell may have gaps between its marks, so its centre is a mean and needn't be a level. Weight in a distant band can pull a mark far out, and the centre too.", "The shares of the highest filled and the lowest empty state are means over any states that are degenerate with them. Those within 0.3 eV can differ, since a flatter band nearby can outweigh that state.", "The rest of the states lies in shells that aren't named, such as most elements' outer s, or in no orbital, as between the atoms. Most metals' empty p shells aren't projected on, so their neighbours' counts and shares take in part of that weight.", "The d shell of Eu is wide enough to take in part of the neighbours' states, so its weight in the filled states can be too high.", "These states are calculated without spin–orbit coupling, which would split Eu 4f and Ta 5d.", "The remaining notes are on the crystal's structure and ground state.", "r²SCAN puts Eu's filled 4f levels too high, which narrows the gap of a compound of divalent Eu or closes it, and its volume can be 5% too small. It also binds trivalent Eu too weakly, by about 0.6 eV for each Eu atom beyond its usual error, in our test against measurement.", "Beside the open 4f shell of trivalent Ce, Eu or Yb, the gap in r²SCAN usually opens at the 4f levels, and was 4 to 8 times too narrow in our tests on five oxides.", "r²SCAN can choose the wrong magnetic order, or give one to a crystal that really has none."], "caution": "The crystal's structure or ground state is in some doubt; see the notes after the results.", "structure": {"cell": {"a": 15.417, "b": 3.9, "c": 6.853, "beta": 114.01}, "sites": [["Eu", "4i", 0.3051, 0, 0.3372], ["Ta", "4i", 0.0344, 0, 0.3007], ["O", "2a", 0, 0, 0], ["O", "4i", 0.0808, 0, 0.6558], ["O", "4i", 0.1765, 0, 0.4371], ["O", "4i", 0.4511, 0, 0.6583], ["Cl", "4i", 0.3208, 0, 0.9336]], "relaxed_in": "r²SCAN", "starting_structure": "a calculated one, made by putting other elements into a structure from the Materials Project or the Crystallography Open Database and relaxing it with the learned potential PET-OMat"}, "values": {"filled_shells": {"Eu 5d": {"electrons_per_atom": 1.1, "centre_eV": -2.61, "lower_mark_eV": -4.4, "upper_mark_eV": -1.0}, "Eu 4f": {"electrons_per_atom": 6.2, "centre_eV": -1.0, "lower_mark_eV": -1.7, "upper_mark_eV": -0.3}, "Ta 5d": {"electrons_per_atom": 2.3, "centre_eV": -3.93, "lower_mark_eV": -5.3, "upper_mark_eV": -1.9}, "O 2p": {"electrons_per_atom": 4.9, "centre_eV": -2.44, "lower_mark_eV": -4.7, "upper_mark_eV": -0.7}, "Cl 3p": {"electrons_per_atom": 5.4, "centre_eV": -1.56, "lower_mark_eV": -3.0, "upper_mark_eV": -0.4}}, "shares_within_0.3_eV_of_the_valence_band_top_percent": {"Eu 4f": 45, "O 2p": 31, "Cl 3p": 20, "Eu 5d": 1, "Ta 5d": 1, "the rest": 1}, "shares_within_0.3_eV_of_the_conduction_band_bottom_percent": {"Eu 4f": 83, "O 2p": 12, "Cl 3p": 3, "Eu 5d": 1, "the rest": 1}, "shares_of_the_highest_filled_state_percent": {"O 2p": 41, "Eu 4f": 34, "Cl 3p": 22, "Eu 5d": 1, "Ta 5d": 1, "the rest": 2}, "shares_of_the_lowest_empty_state_percent": {"Eu 4f": 89, "Cl 3p": 5, "O 2p": 4, "the rest": 2}, "other_spins_edge_below_the_valence_band_top_eV": 0.26, "other_spins_edge_above_the_conduction_band_bottom_eV": 3.05, "top_and_bottom_have_opposite_spins": false}, "ground_state": {"method": "r²SCAN", "program": "our DFT code", "energy_above_hull_meV_per_atom": 5, "magnetic_order": "ferromagnetic", "kind_of_order_is_decided_in_this_method": false}, "notes_on_the_results": {"notes": ["The remaining notes are on the crystal's structure and ground state.", "Its Eu has a moment of about 6 μB, which marks it as trivalent, or nearly so. The real trivalent ion has no moment in its ground state, since its orbital moment, which is left out here, cancels its spin. r²SCAN also puts its one empty majority-spin 4f level at or just above the Fermi level, which closes any real gap or makes it far too narrow.", "The magnetic order is undecided, since the lowest states are too close to rank with confidence.", "The gap depends on the order: in r²SCAN and on the same k-points, another state, with opposed spins and no net moment, has a gap that is 0.06 eV wider."]}, "run_times": {"this_property": ["Our DFT code, r²SCAN single point with density of states (13 atoms, 320 k-points, 2,025-point k-mesh for the density of states, spin-polarised): 3.5 min on 16 vCPUs (Intel Xeon)."]}}